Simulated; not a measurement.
{"formula": "La2Sc2O5", "space_group": "Imma", "property": "optical response and colour of a metal", "method": {"name": "r²SCAN", "program": "dft", "known_error": "In our tests on 21 metals, its reflectance near 633 nm missed the measured one by 4 percentage points in the median, but by 19 to 28 in copper, TiN and AuAl₂, and in an earlier test by 38 in VN."}, "notes": ["The spectrum is that of independent particles, without local fields or spin–orbit coupling. The free electrons' damping isn't calculated, but taken as 0.1 eV. The transitions between bands are smeared by 0.1 eV, and their lifetimes, which would smooth peaks and dips, are left out.", "A reflectance is a flat surface's at normal incidence, and the colour is that of its mirror reflection in daylight. They and ε are means over polarisations. The film is free-standing and has that mean ε, and the sunlight is AM1.5G. The sphere is far smaller than the wavelength, and a value for a range is a mean over photon energy. The dip is the lowest clear local minimum from 390 to 750 nm, and its place is only rough.", "r²SCAN misplaces the f levels of La, so the transitions from or to them are unreliable."], "caution": "Some of these results are doubtful; see the notes after them.", "values": {"unscreened_plasma_energy_of_free_electrons_eV": null, "polarisation_of_plasmon_and_onset": "none, as they are those of the mean ε", "lowest_plasmon_eV": null, "interband_onset_eV": null, "reflectance_percent": {"450 nm": 14, "550 nm": 16, "633 nm": 18, "650 nm": 18}, "permittivity_at_633_nm": {"ε1": 4.7, "ε2": 2.9}, "dip_in_reflectance": {"wavelength_nm": 500, "reflectance_percent": 14}, "interband_ε2": {"0.5 eV": 6.0, "0.75 eV": 4.6, "1 eV": 5.1, "1.25 eV": 3.4, "1.5 eV": 3.5, "2 eV": 2.9, "3 eV": 1.5, "5 eV": 1.9}, "colour_CIELAB": {"L*": 47, "a*": 4, "b*": 5, "C*": 6}, "sunlight_absorbed_by_an_opaque_piece_percent": 80, "daylight_through_a_10_nm_film_percent": 74, "width_of_hyperbolic_range_eV": 0.0, "absorption_of_a_small_sphere_in_water_um2_per_um3": {"400 to 700 nm": 8.0, "700 to 1350 nm": 6.7}, "mean_interband_ε2_from_800_to_2500_nm": 4.2}, "structure": {"cell": {"a": 5.679, "b": 16.075, "c": 5.738}, "sites": [["La", "8h", 0, 0.1278, 0.4915], ["Sc", "4a", 0, 0, 0], ["Sc", "4e", 0, 0.25, 0.9809], ["O", "4c", 0.25, 0.25, 0.25], ["O", "8g", 0.25, 0.0313, 0.25], ["O", "8h", 0, 0.1257, 0.9067]], "relaxed_in": "r²SCAN", "starting_structure": "a calculated one from the Alexandria database"}, "ground_state": {"method": "r²SCAN", "program": "dft", "energy_above_hull_meV_per_atom": 88, "magnetic_order": "none"}, "notes_on_the_results": {"notes": ["In this method it is a semimetal, whose few free carriers depend on how the Fermi level is smeared. Their plasma energy comes out about 0.4 eV (0.5 along a, 0.1 along b and 0.5 along c), which is too rough to count as a value, and the plasmon gets none either.", "Up to 8 eV, the mean ε₂ of the transitions between bands has a local peak of 2.0 at 4.3 eV. It is already over 1 at 0.3 eV, the lowest energy that is looked at, so no onset is given.", "At 633 nm, by axis, ε is 4.5 + 1.4i along a, 6.7 + 4.5i along b and 3.0 + 2.8i along c. Depending on the polarisation, it reflects 14% along a, 25% along b and 15% along c, a contrast of 11 points.", "Between 0.5 and 5 eV, a small sphere of it in water absorbs with its most prominent peak at 2.28 eV, where its cross-section for each volume is 10 μm² per μm³ and ε is 3.7 + 4.5i for the polarisation that absorbs most. The sphere's plasmon needs ε₁ near −3.5 and a small ε₂.", "From 0.36 eV to 0.58 eV, ε₁ is negative for one polarisation and positive for another. But to count as hyperbolic it has to be larger in size than ε₂ in both, and no such range is 0.05 eV wide. Within that stretch it comes nearest at 0.48 eV, where ε is −2.8 + 11i along a, 8.5 + 0.16i along b and 2.5 + 8.8i along c.", "The remaining notes are on the crystal's structure and ground state.", "The ground state's bands, in r²SCAN, touch or overlap only slightly, and that functional can close a real gap."]}, "run_times": {"this_property": ["r²SCAN single point with independent-particle optics (18 atoms, 240 k-points, 149 empty bands): 62 min on 16 vCPUs (AMD EPYC)."]}}